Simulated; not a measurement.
{"formula": "Cs2RhBr5", "space_group": "I4mm", "property": "effective masses", "method": {"name": "r²SCAN+rVV10 without spin–orbit coupling or phonons, as the bare bands' conductivity masses, averaged over each edge's carriers at 300 K", "program": "The DFT code and BoltzTraP2 26.3.1"}, "notes": ["A carrier's mass is the harmonic mean over directions.", "The distance to the next band is the least at one k-point, among the states within 0.1 eV of the edge.", "Coordinates of k are in the reciprocal axes of the conventional cell."], "caution": "Some of these results are doubtful; see the notes after them.", "values": {"electron_mass_mₑ": 1.1, "electron_masses_by_direction_mₑ": {"in the ab plane": 1.1, "along c": 1.1}, "electron_density_of_states_mass_mₑ": 1.0, "effective_density_of_conduction_states_at_300_K_per_cm3": 2.6e+19, "conduction_bottom_at": "zone-boundary point k = (0, 0, 1)", "distance_to_the_next_conduction_band_eV": 1.54, "hole_mass_mₑ": 8.3, "hole_masses_by_direction_mₑ": {"in the ab plane": 7.3, "along c": 11}, "hole_density_of_states_mass_mₑ": 14, "effective_density_of_valence_states_at_300_K_per_cm3": 1.4e+21, "valence_top_at": "near k = (0.61, 0.39, 0)", "distance_to_the_next_valence_band_eV": 0.0}, "structure": {"cell": {"a": 7.663, "c": 9.957}, "sites": [["Cs", "4b", 0, 0.5, 0], ["Rh", "2a", 0, 0, 0.2317], ["Br", "2a", 0, 0, 0.9929], ["Br", "8c", 0.2281, 0.2281, 0.2497]], "relaxed_in": "r²SCAN+rVV10", "starting_structure": "a calculated one from the Alexandria database"}, "ground_state": {"method": "r²SCAN+rVV10", "program": "dft", "energy_above_hull_meV_per_atom": 105, "magnetic_order": "none"}, "notes_on_the_results": {"notes": ["The gap of these bands, 0.86 eV, is well under HSE06's with spin–orbit coupling, 1.92, but HSE06 can overstate the gaps of such compounds, so either may be the nearer.", "The remaining notes are on the crystal's structure and ground state.", "In our tests on compounds of Rh, Ir, Pd, Pt or Au with oxygen or a halogen, so narrow a gap in r²SCAN+rVV10 was typically 45 to 65% narrower than HSE06's, which may itself be too wide."], "on_the_method": {"known_error": "We have no test on bands as narrow as its holes', whose masses depend strongly on the functional, and whose real carriers often hop as small polarons."}}, "run_times": {"this_property": ["r²SCAN+rVV10 single point with band energies (8 atoms, 72 k-points, bands at 27 k-points): 18 s on 4 vCPUs (Intel Xeon).", "r²SCAN+rVV10 single point with band energies, 4 runs (8 atoms, 72 k-points): from 8 s to 26 s (both of those: bands at 320 k-points) on 16 vCPUs, summing to 74 s.", "BoltzTraP2, band interpolation and Boltzmann transport (8 atoms, 5 bands, 267 irreducible k-points): 5 s on 4 vCPUs (AMD EPYC).", "Together these used 21 vCPU-minutes."]}}